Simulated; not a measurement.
{"formula": "Ta2PtSe7", "space_group": "C2/m", "property": "Bader charges", "method": {"name": "r²SCAN+rVV10, with Bader's analysis of the density", "program": "our DFT code", "known_error": "In our tests on over 100 crystals, our DFT code's and VASP's mean charges of an element differed by 0.01 e in the median, and by about 0.3 e at most, in perchlorates, where our DFT code's match a calculation with all the electrons."}, "notes": ["Sites are numbered by element in the order of the structure's list, and are given only where an element's atoms differ by 0.05 e or more.", "A Bader charge is not an oxidation state: in a salt it's usually smaller, and in an alloy it also counts how the atoms share the space.", "Our own script averages the atoms' charges, and gives any maximum of the density on a bond between two like atoms of a non-metal or metalloid to those atoms.", "Electrons between the atoms, as in an electride, count as an atom's unless the density has a maximum there.", "The values leave out spin–orbit coupling."], "values": {"mean_charges_e": {"Pt": -0.08, "Ta": 1.86, "Se": -0.52}, "charges_of_unlike_sites_e": {"Se1": -0.55, "Se2": -0.38, "Se3": -0.83, "Se4": -0.18, "Se5": -0.74, "Se6": -0.61, "Se7": -0.34}, "mean_basin_volumes_Å3": {"Pt": 17.8, "Ta": 12.8, "Se": 25.8}}, "structure": {"cell": {"a": 14.217, "b": 3.547, "c": 18.822, "beta": 109.31}, "sites": [["Pt", "4i", 0.1899, 0, 0.2093], ["Ta", "4i", 0.2688, 0, 0.908], ["Ta", "4i", 0.3478, 0, 0.6016], ["Se", "4i", 0.0272, 0, 0.4187], ["Se", "4i", 0.0694, 0, 0.2934], ["Se", "4i", 0.1421, 0, 0.9891], ["Se", "4i", 0.2336, 0, 0.6955], ["Se", "4i", 0.2982, 0, 0.4475], ["Se", "4i", 0.3499, 0, 0.1706], ["Se", "4i", 0.4218, 0, 0.8717]], "relaxed_in": "r²SCAN+rVV10", "starting_structure": "a calculated one from the Materials Project"}, "ground_state": {"method": "r²SCAN+rVV10", "program": "our DFT code", "energy_above_hull_meV_per_atom": 4, "magnetic_order": "none"}, "run_times": {"this_property": ["Our DFT code, r²SCAN+rVV10 single point with Bader charges (20 atoms, 216 k-points): 53 s on 16 vCPUs (AMD EPYC)."]}}